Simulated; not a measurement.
{"formula": "Ca3Cr2O7", "space_group": "I4/mmm", "property": "magnetic ordering temperature, exchange couplings and magnons", "method": {"name": "r²SCAN linear response, with a classical Monte Carlo", "program": "The DFT code and UppASD 6.0.2", "known_error": "On insulators it came within a fifth of the measured ordering temperature for 10 of 16 in our first test, but within a quarter for only 3 of 11 in a second, where it gave 0.5 to 5 times the measured one."}, "notes": ["These values belong to the calculated collinear order, which may well not be the real one, and another order would have others.", "The spins are turned slightly, with all the electrons free to relax, and the energy is mapped on E = −Σ J e·e over pairs of unit vectors, so a positive J favours parallel spins.", "The response is on a k-mesh of 100 points, with 252 empty bands and a smearing of 0.05 eV.", "The response leaves out the U with which the crystal was relaxed.", "The Curie–Weiss temperature is much rougher than an ordering temperature, and can have the wrong sign where couplings compete.", "A coupling's neighbours are the number of such pairs that an atom of its first site has, on average.", "With the same couplings, quantum spins S would have mean-field and Curie–Weiss temperatures (S + 1)/S times as large as these classical ones.", "For Cr, Mn, Fe and Ni, r²SCAN's couplings are about 1.1 to 1.7 times too strong (judging by Alaei et al., arXiv:2504.15764). Classical spins order too low, which partly hides that in the temperature.", "The remaining notes are on the crystal's structure and ground state.", "r²SCAN+U can choose the wrong magnetic order, or give one to a crystal that really has none."], "caution": "Some of these results are doubtful; see the notes after them.", "values": {"neel_temperature_K": 203, "mean_field_temperature_K": 360, "curie_weiss_temperature_K": -293, "model_keeps_the_order": true, "magnon_bandwidth_meV": 111, "fastest_magnon_speed_km_per_s": 36, "mean_spins_with_what_they_induce_μB": {"Cr": 1.88}, "chief_couplings": [{"pair": "Cr–Cr", "distance_Å": 3.74, "neighbours": 1, "spins": "parallel", "J_meV": 10.9}, {"pair": "Cr–Cr", "distance_Å": 3.78, "neighbours": 4, "spins": "opposed", "J_meV": -15.8}, {"pair": "Cr–Cr", "distance_Å": 5.32, "neighbours": 4, "spins": "opposed", "J_meV": -5.4}, {"pair": "Cr–Cr", "distance_Å": 5.35, "neighbours": 2, "spins": "parallel", "J_meV": -0.8}, {"pair": "Cr–Cr", "distance_Å": 5.35, "neighbours": 2, "spins": "parallel", "J_meV": -0.4}, {"pair": "Cr–Cr", "distance_Å": 6.31, "neighbours": 4, "spins": "half opposed", "J_meV": 0.28}]}, "structure": {"cell": {"a": 3.781, "c": 18.906}, "sites": [["Ca", "2a", 0, 0, 0], ["Ca", "4e", 0, 0, 0.1821], ["Cr", "4e", 0, 0, 0.401], ["O", "2b", 0, 0, 0.5], ["O", "4e", 0, 0, 0.3024], ["O", "8g", 0, 0.5, 0.0973]], "relaxed_in": "r²SCAN+U (U = 1 eV on Cr)", "starting_structure": "a guess, made by putting other elements into a known structure and scaling its cell"}, "ground_state": {"method": "r²SCAN+U", "program": "dft", "energy_above_hull_meV_per_atom": 56, "magnetic_order": "antiferromagnetic", "kind_of_order_is_decided_in_this_method": false}, "notes_on_the_results": {"notes": ["In this calculation it is an insulator, with a gap of 0.23 eV. That is judged on a k-mesh, between whose points so narrow a gap may close.", "All of one atom's couplings add up to: Cr +93.0 meV. In such a sum each counts as positive where it favours this order. The model fades them out between 7 and 14 Å, and each sum is of the faded ones, though the chief couplings are given whole. In the model, parallel spins lie 84 meV per spin above this order, with the structure held.", "In the model this order is stable against every small turn, so no spiral, canting or other order lies lower.", "In one direction its order has next to no stiffness, since its layers or chains are hardly coupled or since couplings cancel, and a lone layer or chain of such spins never quite orders. So the Monte Carlo's figure is only an estimate: the temperature at which the order spreads across the finite sample that was simulated, or across one of its layers. Whether and where the real crystal orders would depend on its anisotropy and on quantum fluctuations, which are left out.", "The magnons are from linear spin-wave theory without anisotropy. The long waves' speed in the slowest direction couldn't be settled.", "The remaining notes are on the crystal's structure and ground state.", "Another structure of this formula, one from Alexandria in space group Cmc2_1, lies 21 meV per atom below the crystal.", "The magnetic order is undecided, since a last start reached a state below the one that is given, and no other orders were tried there.", "Relaxed from bonds that are long and short in turn from ion to ion, which the starting structure's symmetry forbids, the crystal reaches a state with parallel spins that lies 61 meV per Cr below the state that is given, with a gap of about 0.5 eV. That shifts atoms by up to 0.36 Å, and the gain includes any tilts or other moves that come with it. So it would distort, and the values are the undistorted crystal's.", "In our tests on oxides of tetravalent or pentavalent Cr, so narrow a gap in r²SCAN with a U was typically a quarter of HSE06's. So it may be several times too narrow, though the only one that we could set against measurement was too wide."]}, "run_times": {"this_property": ["r²SCAN single point (24 atoms, 75 k-points, spin-polarised, light settings): 35 s on 16 vCPUs (AMD EPYC).", "r²SCAN single point with exchange couplings (24 atoms, 100 k-points, spin-polarised): 15 min on 16 vCPUs (AMD EPYC).", "UppASD, classical Heisenberg Monte Carlo temperature scan with the model's ground state and spin waves (4 spins and 330 couplings per cell, supercells of some thousands of spins): 46 s on 16 vCPUs (AMD EPYC).", "Together these used 4.4 vCPU-hours."]}}